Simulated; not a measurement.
{"material": "amorphous SiO₂/largely crystalline HfO₂ with an oxide layer of 50% Mo and 50% Tm", "family": "dipole layers between amorphous silica and largely crystalline hafnia", "design": {"dopant": "Mo", "codopant": "Tm", "share": 50}, "added_cations_1e14_per_cm2": {"Mo": 3.63, "Tm": 3.63}, "method": "Learned potentials made this structure. NEP89 quenched the two films, and PET-MAD relaxed them, and then, with every mass set to 25 u, melted the middle of the stack at 5000 K, held it at 3200 K for 4.5 ps, cooled it to 1400 K in 9 ps and then to 100 K, and relaxed it. r²SCAN in our DFT code at 500 eV (PAW, Γ point, dipole correction) then relaxed it for up to 12 steps, towards 0.12 eV/Å. Atoms tagged 0 stayed where the potentials put them, and those tagged 2 moved as one body. The undoped stacks' and crystalline oxides' values were calculated beforehand in our DFT code, with the same PAW files. A threshold shift is the vacuum step of a blank, which is the same stack with a layer of HfO₂, less this stack's. The learned potential is poor for open 4f shells, so it melted Lu in place of Tm, and only the DFT relaxation tells the two apart. There Tm is trivalent, with its 4f electrons held in the core, so their levels are left out of the gap.", "check_against_measurements": "This method missed its check: for six elements, differences between mean shifts were 0.32 V off, where 0.25 was allowed and predicting no change gives 0.44. That supports a large change's direction, and not its size. The other quantities are unchecked. No measured shift was compared for Mo. No measured shift was compared for Tm.", "limits": "There is no silicon channel, gate metal or fixed charge, and the layer was put at the interface by hand. The potentials have no explicit long-range electrostatics. PET-MAD's energies favour large dipoles more than r²SCAN's do, so it probably exaggerates differences between layers. The slab's free faces can set its gap. The melt's height is fixed by an assumed volume for each oxide, which the added thickness mostly repeats.", "note": "This is one small glass. Its step scatters from glass to glass by 0.6 to 1.2 V, depending on the layer, so only the mean of many is a prediction. A state's shares are as our DFT code divides it among the atoms, and another division would give other shares.", "caution": "Some of these results are doubtful; see the notes after them.", "zero_of_the_shifts": "The blank only adds HfO₂ to HfO₂, which should shift nothing, yet its vacuum step lies 0.26 ± 0.05 V from that of the stack with no layer, for an unknown cause. So the zero of these shifts is unsure by about that much, and those from the blank were mostly more negative than the measured ones. This layer's mean shift is negative from the blank and positive from the stack with no layer, so the calculation doesn't show which way it moves a threshold.", "threshold_shift_of_all_cells_V": {"mean": -0.023, "standard_error": 0.073, "cells": 126, "mean_from_the_stack_with_no_layer": 0.239}, "r2SCAN": {"vacuum_step_hafnia_less_silica_eV": -2.479, "slab_gap_eV": 2.243, "highest_filled_state_shares": {"O": 0.94, "Si": 0.03, "Hf": 0.0, "Mo": 0.0, "Tm": 0.02}, "lowest_empty_state_shares": {"O": 0.41, "Si": 0.01, "Hf": 0.03, "Mo": 0.54, "Tm": 0.01}, "threshold_shift_V": 0.48, "largest_force_left_eV_per_angstrom": 0.109, "dopants": {"Mo": {"effective_coordination_number": 3.98, "oxygen_bond_angstrom": 1.779, "share_of_its_oxygens_on_Si": 0.18, "share_of_its_oxygens_on_Hf": 0.41}, "Tm": {"effective_coordination_number": 5.41, "oxygen_bond_angstrom": 2.195, "share_of_its_oxygens_on_Si": 0.41, "share_of_its_oxygens_on_Hf": 0.36}}, "Si_O_Si_bridges": 43, "oxygens_on_one_Si": 10, "O_O_bonds": 0}, "HSE06_on_that_structure": {"vacuum_step_hafnia_less_silica_eV": -2.63, "slab_gap_eV": 3.328}, "structure_from_the_learned_potentials": {"cell_angstrom": [10.5, 10.5, 30.0], "elements": "O O O O Si O O Si O O O Si O O Si O O Si O O O O O O O O O O Si O Si O Si O O Si O Si O O O O Si O Si O O Si O O Si Si Si O O Si O O O O O Si Si O Si Si O Si Si Si O O O O O O O O O O O Hf Hf O Hf Hf O O O O O O O O O O O O O Hf O Hf O Hf O O O Hf O O O O Hf O O O O O Hf O Hf O Hf Hf Hf Hf Hf Hf Hf Hf O O O Hf Hf O O Hf O O O Hf O Hf Mo O Mo O Tm O O Mo O Tm O O O O O Mo Tm O O O O O Tm O O O", "tags": "10111101010011110011001101001001100010001001010101010111000000010100100111211111222121211122212122222212121112221111221211211111212212222222111211111111111111111111111111", "positions_angstrom": [[1.288, 1.861, 10.111], [8.316, 8.392, 5.474], [5.642, 0.995, 13.488], [2.465, 4.649, 14.244], [2.53, 4.291, 12.599], [8.77, 6.193, 10.014], [6.318, 6.711, 5.296], [6.216, 0.05, 12.352], [1.421, 1.264, 5.549], [5.849, 0.562, 10.834], [6.534, 1.057, 5.974], [5.37, 5.598, 5.987], [4.548, 9.164, 10.047], [4.408, 4.969, 9.495], [8.26, 8.545, 12.392], [1.174, 4.916, 11.907], [9.181, 1.003, 5.616], [1.27, 0.757, 8.846], [7.795, 10.119, 12.247], [10.354, 2.721, 12.24], [0.269, 9.429, 5.75], [5.67, 9.144, 5.782], [6.574, 4.912, 11.146], [3.13, 7.272, 9.246], [2.613, 5.385, 7.59], [0.325, 8.759, 19.491], [7.86, 4.992, 8.152], [8.038, 2.604, 7.332], [5.006, 5.308, 10.964], [3.978, 0.631, 5.75], [2.709, 4.539, 6.206], [7.362, 7.241, 11.987], [3.795, 7.891, 10.622], [3.137, 3.019, 6.503], [5.168, 0.045, 8.048], [8.206, 8.943, 8.374], [1.14, 9.893, 9.67], [0.126, 0.5, 6.133], [1.202, 4.577, 5.614], [2.591, 0.856, 7.92], [3.988, 4.703, 12.089], [9.595, 8.329, 7.796], [6.825, 8.054, 6.057], [7.201, 9.002, 16.148], [2.78, 1.459, 6.418], [2.45, 2.685, 12.392], [8.992, 4.563, 5.812], [7.892, 5.872, 11.362], [10.44, 6.802, 5.822], [5.716, 9.002, 12.981], [10.389, 5.257, 6.295], [1.176, 1.926, 11.726], [3.793, 6.082, 8.431], [9.639, 8.282, 11.702], [9.803, 3.903, 10.09], [1.139, 0.084, 14.205], [3.939, 5.173, 5.318], [8.042, 10.459, 7.809], [7.034, 8.044, 7.686], [0.086, 0.824, 7.745], [4.993, 6.322, 7.388], [9.786, 8.22, 6.18], [7.77, 4.099, 6.802], [7.279, 9.258, 9.714], [9.235, 4.966, 9.021], [5.777, 10.035, 9.541], [6.305, 4.276, 6.144], [5.329, 0.082, 6.425], [10.18, 4.218, 11.656], [7.97, 1.132, 6.697], [10.423, 5.112, 7.929], [2.726, 8.086, 11.755], [5.036, 5.464, 19.031], [9.684, 3.621, 21.011], [5.769, 7.114, 24.65], [4.832, 0.221, 17.641], [4.512, 3.855, 21.098], [7.007, 3.625, 20.835], [1.975, 0.212, 20.648], [9.887, 7.002, 21.09], [8.532, 1.863, 22.888], [1.812, 8.86, 24.277], [4.398, 0.111, 23.177], [9.917, 2.016, 19.061], [9.646, 3.613, 23.177], [6.286, 5.605, 20.655], [5.81, 5.358, 22.694], [2.808, 4.826, 17.435], [5.849, 6.712, 15.142], [4.699, 7.045, 21.122], [8.211, 7.109, 24.703], [2.959, 0.111, 24.701], [3.283, 5.361, 22.889], [3.956, 2.378, 19.215], [0.518, 7.113, 24.649], [1.646, 3.524, 20.289], [5.769, 3.61, 24.652], [0.562, 8.859, 22.692], [2.96, 3.61, 24.704], [1.811, 5.36, 24.276], [8.211, 0.11, 24.701], [7.064, 8.86, 24.278], [8.146, 8.394, 14.044], [1.812, 1.858, 24.277], [8.607, 7.798, 18.468], [0.56, 5.361, 22.69], [9.706, 0.111, 21.102], [8.933, 8.774, 20.353], [7.218, 7.422, 20.73], [3.282, 1.862, 22.888], [8.534, 8.86, 22.888], [8.531, 5.362, 22.887], [6.837, 10.251, 17.801], [10.449, 0.684, 15.199], [2.162, 6.205, 20.203], [4.752, 9.139, 15.393], [8.21, 3.612, 24.704], [5.81, 1.853, 22.695], [3.328, 4.468, 19.559], [0.559, 1.852, 22.693], [10.366, 1.432, 17.159], [4.84, 0.215, 20.805], [7.062, 1.859, 24.279], [5.539, 8.698, 20.3], [1.817, 8.576, 20.616], [0.44, 5.282, 20.598], [0.594, 1.664, 20.617], [8.337, 3.354, 19.331], [4.397, 3.612, 23.181], [5.591, 2.127, 20.476], [2.96, 7.11, 24.702], [5.81, 8.858, 22.694], [3.425, 8.914, 19.522], [9.648, 0.112, 23.175], [7.063, 5.36, 24.279], [3.282, 8.861, 22.887], [0.519, 3.613, 24.646], [4.398, 7.113, 23.178], [5.77, 0.112, 24.65], [0.519, 0.111, 24.649], [6.628, 1.333, 16.148], [3.305, 0.432, 18.914], [3.751, 2.745, 15.938], [9.648, 7.111, 23.175], [7.269, 3.027, 16.038], [8.976, 5.066, 12.308], [2.494, 3.907, 15.949], [8.962, 0.007, 17.295], [0.971, 9.062, 11.542], [10.328, 5.242, 18.601], [7.656, 5.262, 18.952], [6.148, 8.364, 14.692], [4.948, 6.892, 11.135], [6.257, 6.3, 17.458], [8.778, 3.029, 17.109], [6.938, 1.883, 18.967], [6.092, 4.204, 16.615], [1.065, 0.513, 12.544], [2.559, 0.498, 14.731], [9.449, 6.507, 17.615], [9.472, 9.164, 15.535], [8.282, 5.935, 16.453], [7.68, 3.357, 14.444], [1.614, 0.866, 17.955], [7.307, 9.864, 19.771], [0.974, 3.112, 16.226], [4.526, 0.778, 15.254], [0.009, 7.458, 16.583], [0.62, 9.071, 14.067], [5.901, 8.3, 18.348]]}, "structure_after_r2SCAN": {"cell_angstrom": [10.5, 10.5, 30.0], "elements": "O O O O Si O O Si O O O Si O O Si O O Si O O O O O O O O O O Si O Si O Si O O Si O Si O O O O Si O Si O O Si O O Si Si Si O O Si O O O O O Si Si O Si Si O Si Si Si O O O O O O O O O O O Hf Hf O Hf Hf O O O O O O O O O O O O O Hf O Hf O Hf O O O Hf O O O O Hf O O O O O Hf O Hf O Hf Hf Hf Hf Hf Hf Hf Hf O O O Hf Hf O O Hf O O O Hf O Hf Mo O Mo O Tm O O Mo O Tm O O O O O Mo Tm O O O O O Tm O O O", "tags": "10111101010011110011001101001001100010001001010101010111000000010100100111211111222121211122212122222212121112221111221211211111212212222222111211111111111111111111111111", "positions_angstrom": [[1.312, 1.946, 10.038], [8.316, 8.392, 5.474], [5.939, 1.247, 13.345], [2.479, 4.997, 14.052], [2.617, 4.564, 12.427], [8.832, 6.251, 9.974], [6.318, 6.711, 5.296], [6.45, 0.308, 12.172], [1.421, 1.264, 5.549], [6.012, 0.773, 10.672], [6.534, 1.057, 5.974], [5.37, 5.598, 5.987], [4.522, 9.398, 10.172], [4.416, 5.003, 9.518], [8.412, 8.739, 12.244], [1.245, 5.098, 11.705], [9.181, 1.003, 5.616], [1.27, 0.757, 8.846], [8.013, 10.334, 12.046], [10.535, 2.881, 12.259], [0.269, 9.429, 5.75], [5.67, 9.144, 5.782], [6.684, 5.033, 11.158], [3.236, 7.39, 9.15], [2.613, 5.385, 7.59], [0.537, 9.345, 19.228], [7.86, 4.992, 8.152], [8.038, 2.604, 7.332], [5.14, 5.46, 10.896], [3.978, 0.631, 5.75], [2.709, 4.539, 6.206], [7.514, 7.388, 11.987], [3.898, 7.98, 10.533], [3.137, 3.019, 6.503], [5.168, 0.045, 8.048], [8.206, 8.943, 8.374], [1.209, 9.938, 9.73], [0.126, 0.5, 6.133], [1.202, 4.577, 5.614], [2.591, 0.856, 7.92], [4.105, 5.024, 12.082], [9.595, 8.329, 7.796], [6.825, 8.054, 6.057], [7.36, 9.353, 15.971], [2.78, 1.459, 6.418], [2.61, 2.951, 12.212], [8.992, 4.563, 5.812], [8.001, 5.999, 11.36], [10.44, 6.802, 5.822], [5.899, 9.274, 12.76], [10.389, 5.257, 6.295], [1.333, 2.105, 11.64], [3.793, 6.082, 8.431], [9.779, 8.408, 11.567], [9.767, 3.913, 10.109], [1.36, 0.342, 14.142], [3.939, 5.173, 5.318], [8.042, 10.459, 7.809], [7.034, 8.044, 7.686], [0.086, 0.824, 7.745], [4.993, 6.322, 7.388], [9.786, 8.22, 6.18], [7.77, 4.099, 6.802], [7.254, 9.246, 9.712], [9.235, 4.966, 9.021], [5.801, 10.112, 9.522], [6.305, 4.276, 6.144], [5.329, 0.082, 6.425], [10.262, 4.339, 11.612], [7.97, 1.132, 6.697], [10.423, 5.112, 7.929], [2.857, 7.972, 11.714], [5.212, 5.982, 18.794], [9.912, 4.136, 20.791], [6.005, 7.653, 24.402], [4.998, 0.678, 17.423], [4.734, 4.391, 20.849], [7.242, 4.201, 20.596], [2.202, 0.723, 20.51], [10.161, 7.555, 20.834], [8.767, 2.402, 22.64], [2.047, 9.398, 24.028], [4.634, 0.65, 22.929], [10.024, 2.496, 18.858], [9.881, 4.152, 22.929], [6.483, 6.156, 20.402], [6.045, 5.896, 22.446], [2.976, 5.248, 17.183], [5.967, 7.064, 14.934], [4.91, 7.564, 20.882], [8.446, 7.648, 24.454], [3.195, 0.649, 24.453], [3.518, 5.9, 22.641], [4.202, 2.888, 18.968], [0.754, 7.651, 24.4], [1.857, 4.016, 20.048], [6.005, 4.149, 24.404], [0.797, 9.398, 22.443], [3.195, 4.149, 24.456], [2.046, 5.899, 24.028], [8.446, 0.649, 24.452], [7.299, 9.398, 24.03], [8.322, 8.718, 13.908], [2.047, 2.397, 24.028], [8.816, 8.317, 18.227], [0.795, 5.9, 22.442], [9.92, 0.63, 20.864], [9.131, 9.303, 20.088], [7.445, 7.951, 20.519], [3.518, 2.401, 22.64], [8.769, 9.399, 22.639], [8.766, 5.9, 22.638], [7.02, 10.66, 17.557], [10.668, 0.96, 15.106], [2.38, 6.652, 19.892], [4.942, 9.499, 15.202], [8.446, 4.151, 24.456], [6.045, 2.391, 22.446], [3.535, 4.954, 19.285], [0.795, 2.39, 22.444], [10.509, 1.876, 16.993], [5.04, 0.771, 20.561], [7.298, 2.398, 24.03], [5.724, 9.235, 20.083], [1.975, 9.148, 20.411], [0.676, 5.785, 20.358], [0.81, 2.18, 20.333], [8.569, 3.933, 19.094], [4.632, 4.15, 22.932], [5.837, 2.679, 20.224], [3.195, 7.649, 24.454], [6.046, 9.397, 22.446], [3.619, 9.442, 19.341], [9.884, 0.65, 22.927], [7.298, 5.899, 24.03], [3.518, 9.399, 22.639], [0.755, 4.151, 24.398], [4.633, 7.651, 22.929], [6.005, 0.65, 24.402], [0.754, 0.65, 24.4], [6.826, 1.738, 15.978], [3.523, 0.951, 18.754], [3.918, 3.138, 15.659], [9.883, 7.65, 22.927], [7.4, 3.461, 15.878], [9.102, 5.214, 12.302], [2.636, 4.276, 15.733], [9.107, 0.434, 17.12], [1.164, 9.13, 11.644], [10.368, 5.562, 18.451], [7.824, 5.843, 18.681], [6.315, 8.703, 14.478], [5.177, 7.058, 10.869], [6.365, 6.79, 17.185], [8.984, 3.503, 16.835], [7.154, 2.468, 18.729], [6.231, 4.625, 16.494], [1.336, 0.712, 12.49], [2.768, 0.746, 14.704], [9.531, 6.889, 17.454], [9.63, 9.47, 15.448], [8.397, 6.425, 16.211], [7.67, 3.788, 14.258], [1.739, 1.452, 17.965], [7.48, 10.392, 19.547], [1.134, 3.452, 16.034], [4.76, 1.15, 15.104], [0.205, 7.735, 16.464], [0.827, 9.324, 14.008], [6.068, 8.771, 18.169]]}, "notes_on_the_results": {"known_limit": "Where our DFT code holds a lanthanide's 4f shell in the core, it uses pslibrary's PAW files with an added f projector. That projector was set by agreement with VASP, so a repeat in VASP isn't wholly independent. "}, "run_times": ["melt and quench of 2 cells with the learned potential PET-MAD, 64 runs (170 atoms): 2,460 to 6,256 s each on 4 vCPUs (AMD EPYC, Intel Xeon).", "r²SCAN relaxation in our DFT code, 127 runs (170 atoms): 142 to 1,276 s each on 16 vCPUs (AMD EPYC, Intel Xeon).", "HSE06 single point in our DFT code, 4 runs (170 atoms): 620 to 1,234 s each on 16 vCPUs (AMD EPYC, Intel Xeon)."]}